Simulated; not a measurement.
{"material": "amorphous Si₀.₆Zn₀.₄O₁.₆ on monolayer WSe₂", "family": "amorphous insulators on monolayer channels", "design": {"channel": "WSe2", "host": "Si", "guest": "Zn", "share": 0.4, "nitrogen": 0}, "what": "one periodic stack of amorphous Si₀.₆Zn₀.₄O₁.₆ and monolayer WSe₂, with two interfaces", "formula": "W12Zn22H8O92Se24Si33", "method": "A stack is periodic, with one perfect trigonal prismatic sheet of 12 formula units between the two faces of a film of the insulator. The film was melted and quenched alone by the learned potential PET-MAD, with every mass set to 25 u, and four hydrogens on each face, which extra anions balance (two H₂O in an oxide). Restraints kept it within 21 Å, the anions apart, and each hydrogen on an anion near its face. That potential, with D3's dispersion, laid the sheet on the film and set the stack's height. Then r²SCAN+rVV10 relaxed its atoms for up to about eight steps at Γ, and r²SCAN at one other k-point lined up the sheet and the film's middle by the potentials at their atoms. The insulator's edges are medians over 6 cells of the glass alone, which PET-MAD quenched and r²SCAN relaxed. They are from PBE0 with 1/ε∞ of exact exchange, in one snapshot of PET-MAD's zero-point and 300 K vibrations. The sheet is cut from the 2H crystal, as r²SCAN+rVV10 relaxes that. Its edges are the free sheet's in HSE06, each moved as spin–orbit coupling moves r²SCAN's. The code is our DFT code, but for the crystal, the spin–orbit shifts and the glass's ε∞, which are VASP's. VASP is version 6.6.1, in our patched build r9 for the channel, and its unpatched build for the permittivity. Stacks and cells of the glass are tested by their structures, with limits of our own, and those that fail are left out of the means. A stack fails if its film flew apart in the melt, if its film is polarised, if it holds a molecule of N₂, or if it partly crystallised. A cell of the glass fails for either of the last two reasons, and also counts as partly crystallised if neighbouring cations' bond-order vectors q₆ overlap by over 0.5 on average. One with a bond between two anions is also run in r²SCAN on 2×2×2 k-points, and fails unless it has a gap of at least 0.5 eV there. Any that fail several tests are counted under only one. The method's own check against measurements was made without these tests. A film counts as polarised if its ions' formal charges, such as −2 for O, add up to a dipole of over 15 e Å, or if its potential varies by over 1 eV with depth. That potential is r²SCAN's at the atoms, less the bulk glass's, averaged over each of six layers 3 Å deep, and without the part that the two surfaces share in the median of this design's films.", "check_against_measurements": {"summary": "This method failed its check, against 20 barriers for holes by photoemission on MoS₂ and WS₂ of one or more layers. A change of insulator was 1.31 eV off (root mean square), where 0.5 was allowed and predicting no change gives 1.28. The values were 1.0 eV off, and the worst, one each of TiO₂ and ZnO, 2.5 eV. Three changes of channel on silica were 0.95 eV off, against 0.57. Six conduction edges by internal photoemission were from 0.4 eV too low to 1.4 eV too high. These figures are from before hydrogen was tethered to the anions in the melt. The channel's gap, which the barrier for electrons subtracts, is unchecked, as are the density, the permittivity and the bonds.", "properties": {}}, "caveats": ["A stack has a gap if r²SCAN gives it over 0.3 eV at its one k-point. The others are averaged in, and the mean is unsound if they are the majority.", "By our own rule, a cell is partly crystallised if its cations' strongest Bragg peak is over half a perfect crystal's. Glassy ones have 0.15 to 0.4 of it, and some lie between.", "The hybrid's gaps of these glasses can miss those of real films by about 2 eV either way. Silica's is 9.9 eV against a measured 8.9 (Afanas'ev and Stesmans, 2000).", "The quick quench leaves defects in some films, such as molecules of water, or silicon with under four anions."], "caution": "Some of these results are doubtful; see the notes after them.", "against_photoemission": "This very pair wasn't compared. In the check's SiO₂ on multilayer WSe₂, the insulator's conduction edge over the channel's valence edge is 0.41 eV below one group's measured value. This design may miss by another amount.", "this_stack": {"electron_barrier_ev": 2.058, "hole_barrier_ev": 3.199, "r2scan_gap_at_one_k_point_ev": 2.193}, "mean_of_all_stacks": {"electron_barrier_ev": 1.449, "hole_barrier_ev": 3.807, "percent_with_a_gap": 100.0}, "stacks_in_the_mean": "11 of 16", "partly_crystallised": false, "strongest_bragg_peak_of_the_cations": 0.196, "closest_pair_across_without_hydrogen": {"atoms": "Se–Zn", "angstrom": 2.55}, "hydrogens_on_no_anion": 0, "oxygens_with_two_or_more_hydrogens": 0, "silicons_with_under_four_anions": 0, "quench_ps": 14.7, "structure_from_learned_potential": {"lattice_angstrom": [[11.424, 0.0, 0.0], [-5.712, 9.894, 0.0], [0.0, 0.0, 27.427]], "sites_fractional": [["W", 0.1672, 0.6572, 0.0552], ["Se", 0.8328, 0.3228, 0.9957], ["Se", 0.8335, 0.3242, 0.1164], ["W", 0.3326, 0.9909, 0.056], ["Se", 0.9992, 0.6565, 0.9952], ["Se", 0.9988, 0.6561, 0.1149], ["W", 0.1646, 0.156, 0.0563], ["Se", 0.8327, 0.8249, 0.9956], ["Se", 0.8317, 0.8223, 0.1163], ["W", 0.3326, 0.4913, 0.0559], ["Se", 0.9988, 0.1563, 0.9955], ["Se", 0.9984, 0.1569, 0.1168], ["W", 0.4994, 0.824, 0.0558], ["Se", 0.1665, 0.4898, 0.9947], ["Se", 0.1659, 0.4914, 0.1164], ["W", 0.5006, 0.3231, 0.0564], ["Se", 0.1661, 0.9911, 0.9952], ["Se", 0.1643, 0.9889, 0.1164], ["W", 0.6663, 0.6562, 0.0558], ["Se", 0.3329, 0.3229, 0.9957], ["Se", 0.3331, 0.3239, 0.1159], ["W", 0.8323, 0.9901, 0.0564], ["Se", 0.5006, 0.6568, 0.9953], ["Se", 0.5, 0.6578, 0.1165], ["W", 0.6657, 0.1571, 0.0563], ["Se", 0.3338, 0.8251, 0.995], ["Se", 0.332, 0.8236, 0.1163], ["W", 0.8315, 0.4891, 0.0555], ["Se", 0.4992, 0.157, 0.9957], ["Se", 0.4993, 0.1564, 0.1172], ["W", 0.9987, 0.8239, 0.0556], ["Se", 0.665, 0.4887, 0.995], ["Se", 0.6671, 0.4904, 0.1168], ["W", 0.0002, 0.3241, 0.0559], ["Se", 0.6665, 0.9908, 0.9957], ["Se", 0.6655, 0.9902, 0.1169], ["O", 0.4815, 0.2666, 0.4936], ["Zn", 0.708, 0.1374, 0.3939], ["O", 0.2091, 0.4491, 0.8014], ["O", 0.7245, 0.8476, 0.4605], ["Zn", 0.0032, 0.5279, 0.5221], ["Si", 0.5356, 0.2735, 0.436], ["O", 0.2006, 0.9936, 0.2382], ["O", 0.685, 0.02, 0.537], ["O", 0.4806, 0.6188, 0.4757], ["Si", 0.7557, 0.186, 0.2649], ["Si", 0.1599, 0.7703, 0.3633], ["O", 0.8002, 0.7926, 0.565], ["Si", 0.521, 0.3743, 0.8253], ["O", 0.98, 0.6344, 0.5735], ["O", 0.3924, 0.2853, 0.7893], ["Si", 0.0866, 0.0418, 0.2445], ["O", 0.7986, 0.6077, 0.7223], ["Si", 0.9372, 0.5398, 0.4206], ["O", 0.0947, 0.3044, 0.4764], ["O", 0.0105, 0.9709, 0.4227], ["Si", 0.8331, 0.6926, 0.6727], ["Zn", 0.2242, 0.8379, 0.5104], ["O", 0.837, 0.4864, 0.3735], ["O", 0.9492, 0.4137, 0.8682], ["Si", 0.3757, 0.0604, 0.3628], ["O", 0.5202, 0.995, 0.6069], ["O", 0.689, 0.2386, 0.2249], ["O", 0.1973, 0.1392, 0.7282], ["Zn", 0.3019, 0.4284, 0.8574], ["O", 0.984, 0.1796, 0.7975], ["Zn", 0.3247, 0.2691, 0.2065], ["Si", 0.07, 0.9737, 0.4747], ["O", 0.261, 0.27, 0.529], ["Zn", 0.8608, 0.9935, 0.4139], ["O", 0.4086, 0.38, 0.3196], ["O", 0.1516, 0.0884, 0.6331], ["O", 0.0537, 0.6921, 0.4056], ["Zn", 0.0327, 0.3261, 0.8402], ["O", 0.8515, 0.7438, 0.8068], ["Zn", 0.8793, 0.681, 0.5191], ["Si", 0.0993, 0.2172, 0.5224], ["O", 0.4037, 0.1689, 0.4042], ["O", 0.9543, 0.0666, 0.6911], ["O", 0.4773, 0.9974, 0.3694], ["O", 0.7435, 0.0008, 0.3615], ["O", 0.0474, 0.8341, 0.4984], ["O", 0.4015, 0.623, 0.8766], ["O", 0.5461, 0.6208, 0.6011], ["Zn", 0.0177, 0.6016, 0.8521], ["O", 0.1849, 0.6539, 0.5033], ["Si", 0.7905, 0.5982, 0.7801], ["Si", 0.1125, 0.1434, 0.6812], ["Si", 0.4308, 0.6603, 0.5983], ["Si", 0.6486, 0.072, 0.6445], ["O", 0.7639, 0.2143, 0.6253], ["Zn", 0.0525, 0.0825, 0.8352], ["O", 0.86, 0.162, 0.4351], ["O", 0.095, 0.7186, 0.3105], ["O", 0.8728, 0.7206, 0.2842], ["Zn", 0.1867, 0.3969, 0.7354], ["O", 0.3439, 0.052, 0.6624], ["Si", 0.2838, 0.7041, 0.6802], ["Zn", 0.7962, 0.0756, 0.7865], ["O", 0.8806, 0.4972, 0.2786], ["O", 0.8777, 0.5302, 0.7981], ["Zn", 0.5619, 0.5024, 0.484], ["O", 0.195, 0.7297, 0.8301], ["O", 0.0128, 0.9963, 0.299], ["Si", 0.0727, 0.73, 0.6163], ["Zn", 0.522, 0.502, 0.3662], ["O", 0.4073, 0.7031, 0.6519], ["Si", 0.2905, 0.1318, 0.7708], ["O", 0.9451, 0.9212, 0.2184], ["Zn", 0.2667, 0.9169, 0.8315], ["Si", 0.4141, 0.0098, 0.7039], ["O", 0.6061, 0.6764, 0.3884], ["O", 0.7093, 0.9707, 0.6527], ["O", 0.7387, 0.6854, 0.896], ["Si", 0.3348, 0.1803, 0.5186], ["O", 0.2935, 0.5337, 0.5773], ["O", 0.665, 0.1582, 0.9055], ["O", 0.5887, 0.2862, 0.8444], ["Zn", 0.1722, 0.3772, 0.6101], ["O", 0.38, 0.0633, 0.7544], ["O", 0.1661, 0.675, 0.6412], ["Si", 0.5228, 0.9438, 0.5514], ["O", 0.8987, 0.2101, 0.2442], ["Si", 0.6674, 0.9208, 0.3124], ["Si", 0.581, 0.7389, 0.4363], ["O", 0.349, 0.13, 0.572], ["Si", 0.8679, 0.7858, 0.8646], ["O", 0.6629, 0.0261, 0.2736], ["Si", 0.4419, 0.8378, 0.3721], ["O", 0.4422, 0.0105, 0.8562], ["Zn", 0.7692, 0.9121, 0.527], ["O", 0.2244, 0.933, 0.3654], ["O", 0.2358, 0.062, 0.4817], ["Si", 0.2549, 0.0368, 0.6154], ["O", 0.0127, 0.0527, 0.5121], ["O", 0.566, 0.4254, 0.4233], ["O", 0.8776, 0.5496, 0.472], ["O", 0.8993, 0.3336, 0.5112], ["O", 0.7318, 0.9305, 0.7464], ["O", 0.0363, 0.6965, 0.2189], ["O", 0.7752, 0.2611, 0.3192], ["O", 0.7366, 0.8442, 0.2861], ["Si", 0.8815, 0.8636, 0.2738], ["O", 0.6551, 0.2444, 0.4282], ["O", 0.1444, 0.2609, 0.88], ["O", 0.6314, 0.3795, 0.3156], ["O", 0.923, 0.9413, 0.8731], ["O", 0.5742, 0.0785, 0.6955], ["O", 0.9956, 0.4348, 0.4252], ["O", 0.4808, 0.3018, 0.2361], ["O", 0.5112, 0.8125, 0.3251], ["O", 0.9921, 0.7539, 0.6604], ["O", 0.196, 0.0388, 0.8152], ["O", 0.1774, 0.8824, 0.5947], ["O", 0.282, 0.7385, 0.3691], ["Si", 0.7823, 0.4084, 0.3232], ["O", 0.7962, 0.809, 0.6787], ["Zn", 0.805, 0.3513, 0.8192], ["O", 0.3388, 0.8463, 0.709], ["O", 0.4165, 0.9504, 0.516], ["O", 0.474, 0.7789, 0.5574], ["Si", 0.7952, 0.9441, 0.6938], ["Zn", 0.8278, 0.2083, 0.5637], ["Si", 0.6897, 0.6417, 0.5831], ["Si", 0.956, 0.3052, 0.4604], ["Zn", 0.3289, 0.6255, 0.5021], ["O", 0.7444, 0.5941, 0.6293], ["Si", 0.9714, 0.6594, 0.273], ["Si", 0.4761, 0.3019, 0.2953], ["O", 0.6795, 0.5494, 0.5367], ["O", 0.2276, 0.5874, 0.7217], ["O", 0.0344, 0.2412, 0.5713], ["Si", 0.5854, 0.139, 0.8538], ["O", 0.147, 0.1919, 0.2246], ["O", 0.4676, 0.4284, 0.8695], ["O", 0.496, 0.8169, 0.4237], ["O", 0.6329, 0.5008, 0.7946], ["Zn", 0.2383, 0.6302, 0.7899], ["O", 0.9884, 0.7464, 0.8829], ["O", 0.1662, 0.3078, 0.6753], ["O", 0.6964, 0.1591, 0.8111], ["Zn", 0.5595, 0.6208, 0.8955], ["O", 0.4033, 0.138, 0.3103], ["H", 0.9796, 0.2963, 0.2464], ["H", 0.2708, 0.0262, 0.2632], ["H", 0.6116, 0.2516, 0.2293], ["H", 0.1043, 0.7913, 0.2164], ["H", 0.7581, 0.2303, 0.9059], ["H", 0.3705, 0.6746, 0.8946], ["H", 0.9941, 0.7435, 0.9182], ["H", 0.1284, 0.2431, 0.9145]]}, "structure_after_r2scan": {"lattice_angstrom": [[11.424, 0.0, 0.0], [-5.712, 9.894, 0.0], [0.0, 0.0, 27.427]], "sites_fractional": [["W", 0.1889, 0.5777, 0.0568], ["Se", 0.8555, 0.2437, 0.9965], ["Se", 0.8562, 0.2446, 0.1179], ["W", 0.3549, 0.9114, 0.0579], ["Se", 0.0219, 0.5778, 0.996], ["Se", 0.0219, 0.5759, 0.1179], ["W", 0.1861, 0.076, 0.0568], ["Se", 0.8571, 0.7447, 0.9969], ["Se", 0.855, 0.7443, 0.1184], ["W", 0.3541, 0.4122, 0.0566], ["Se", 0.0213, 0.0773, 0.9955], ["Se", 0.0204, 0.0778, 0.1172], ["W", 0.5229, 0.7463, 0.0569], ["Se", 0.1887, 0.4121, 0.9955], ["Se", 0.1885, 0.4116, 0.1181], ["W", 0.524, 0.2445, 0.0575], ["Se", 0.1885, 0.9103, 0.9963], ["Se", 0.1876, 0.9109, 0.1183], ["W", 0.6903, 0.577, 0.0571], ["Se", 0.3556, 0.2438, 0.9966], ["Se", 0.3539, 0.2447, 0.1165], ["W", 0.8547, 0.9109, 0.0569], ["Se", 0.5239, 0.5787, 0.9969], ["Se", 0.5227, 0.5783, 0.1175], ["W", 0.6881, 0.0771, 0.0573], ["Se", 0.3555, 0.7465, 0.9965], ["Se", 0.3554, 0.744, 0.1182], ["W", 0.8551, 0.4108, 0.0569], ["Se", 0.5202, 0.0761, 0.9969], ["Se", 0.5226, 0.0777, 0.1189], ["W", 0.0222, 0.7437, 0.0577], ["Se", 0.6885, 0.4101, 0.9958], ["Se", 0.6904, 0.4118, 0.1185], ["W", 0.0232, 0.2452, 0.0567], ["Se", 0.6889, 0.912, 0.9956], ["Se", 0.6891, 0.9112, 0.1183], ["O", 0.4741, 0.288, 0.4933], ["Zn", 0.7008, 0.1559, 0.3945], ["O", 0.2079, 0.4741, 0.8015], ["O", 0.7114, 0.8656, 0.4598], ["Zn", 0.9974, 0.5464, 0.5218], ["Si", 0.5296, 0.2931, 0.4358], ["O", 0.196, 0.0277, 0.235], ["O", 0.6792, 0.0386, 0.5374], ["O", 0.4718, 0.6339, 0.4755], ["Si", 0.7568, 0.2052, 0.265], ["Si", 0.1485, 0.7898, 0.3617], ["O", 0.7947, 0.8115, 0.5639], ["Si", 0.5167, 0.3892, 0.824], ["O", 0.9739, 0.6537, 0.5727], ["O", 0.3896, 0.3023, 0.7871], ["Si", 0.0748, 0.0676, 0.2426], ["O", 0.7914, 0.6273, 0.7222], ["Si", 0.9305, 0.557, 0.4203], ["O", 0.0882, 0.3233, 0.4774], ["O", 0.9993, 0.9875, 0.4233], ["Si", 0.8297, 0.7112, 0.6723], ["Zn", 0.2186, 0.8551, 0.51], ["O", 0.8302, 0.5025, 0.3735], ["O", 0.9482, 0.4355, 0.8677], ["Si", 0.3659, 0.0777, 0.3632], ["O", 0.5131, 0.0102, 0.6071], ["O", 0.7018, 0.2667, 0.2238], ["O", 0.1884, 0.1504, 0.7289], ["Zn", 0.3008, 0.4508, 0.8567], ["O", 0.9885, 0.2028, 0.7967], ["Zn", 0.3164, 0.2622, 0.2073], ["Si", 0.0636, 0.9937, 0.4747], ["O", 0.2535, 0.2889, 0.5306], ["Zn", 0.8504, 0.011, 0.4139], ["O", 0.403, 0.3947, 0.319], ["O", 0.1468, 0.1081, 0.6331], ["O", 0.0457, 0.7089, 0.4046], ["Zn", 0.0305, 0.3451, 0.8411], ["O", 0.8474, 0.7633, 0.8064], ["Zn", 0.8747, 0.7011, 0.518], ["Si", 0.092, 0.2357, 0.5234], ["O", 0.3979, 0.1891, 0.4039], ["O", 0.9493, 0.0887, 0.6907], ["O", 0.466, 0.0132, 0.3701], ["O", 0.7331, 0.0197, 0.3619], ["O", 0.0445, 0.8553, 0.4982], ["O", 0.3897, 0.621, 0.8928], ["O", 0.5417, 0.6385, 0.6008], ["Zn", 0.0155, 0.624, 0.8536], ["O", 0.1793, 0.6714, 0.5036], ["Si", 0.7864, 0.6175, 0.7801], ["Si", 0.1079, 0.1617, 0.6819], ["Si", 0.4262, 0.6779, 0.5977], ["Si", 0.6413, 0.0871, 0.6447], ["O", 0.7562, 0.2308, 0.6262], ["Zn", 0.0533, 0.1036, 0.8361], ["O", 0.8528, 0.1798, 0.4361], ["O", 0.0839, 0.7471, 0.3084], ["O", 0.8602, 0.7439, 0.283], ["Zn", 0.18, 0.4135, 0.7365], ["O", 0.3396, 0.0716, 0.6621], ["Si", 0.2767, 0.7197, 0.6784], ["Zn", 0.8012, 0.0948, 0.7864], ["O", 0.8698, 0.5212, 0.2783], ["O", 0.8766, 0.5521, 0.7978], ["Zn", 0.5563, 0.521, 0.4835], ["O", 0.1952, 0.7499, 0.8308], ["O", 0.0045, 0.02, 0.2974], ["Si", 0.0678, 0.7479, 0.6156], ["Zn", 0.5123, 0.5173, 0.3656], ["O", 0.4025, 0.7198, 0.6515], ["Si", 0.2854, 0.1472, 0.771], ["O", 0.9343, 0.9443, 0.2169], ["Zn", 0.2707, 0.9383, 0.8325], ["Si", 0.4064, 0.025, 0.7035], ["O", 0.5955, 0.6917, 0.388], ["O", 0.7029, 0.9868, 0.653], ["O", 0.7357, 0.7035, 0.8952], ["Si", 0.3278, 0.2006, 0.5186], ["O", 0.2891, 0.5504, 0.5767], ["O", 0.6698, 0.1888, 0.9057], ["O", 0.5867, 0.3021, 0.8414], ["Zn", 0.1706, 0.394, 0.6106], ["O", 0.3722, 0.0756, 0.7546], ["O", 0.1622, 0.6914, 0.6383], ["Si", 0.5167, 0.9612, 0.5513], ["O", 0.8905, 0.2052, 0.2461], ["Si", 0.6565, 0.9426, 0.3123], ["Si", 0.5689, 0.7542, 0.4356], ["O", 0.343, 0.1481, 0.5715], ["Si", 0.8633, 0.8063, 0.8641], ["O", 0.6478, 0.0488, 0.2753], ["Si", 0.4292, 0.8534, 0.3711], ["O", 0.4484, 0.0275, 0.8558], ["Zn", 0.7616, 0.9295, 0.526], ["O", 0.2138, 0.952, 0.3674], ["O", 0.2293, 0.0857, 0.4806], ["Si", 0.2496, 0.0559, 0.6153], ["O", 0.0061, 0.0715, 0.5128], ["O", 0.5626, 0.4454, 0.4225], ["O", 0.872, 0.568, 0.4718], ["O", 0.8925, 0.3518, 0.512], ["O", 0.7305, 0.9477, 0.7467], ["O", 0.0174, 0.7154, 0.2162], ["O", 0.7826, 0.2851, 0.3184], ["O", 0.7278, 0.8704, 0.2846], ["Si", 0.8718, 0.8878, 0.2724], ["O", 0.6476, 0.2608, 0.4294], ["O", 0.144, 0.2797, 0.8789], ["O", 0.6228, 0.3851, 0.3174], ["O", 0.9154, 0.9618, 0.8717], ["O", 0.5666, 0.0925, 0.6958], ["O", 0.9894, 0.4524, 0.4256], ["O", 0.4792, 0.3156, 0.2364], ["O", 0.5016, 0.8303, 0.3246], ["O", 0.9886, 0.7683, 0.6609], ["O", 0.196, 0.0583, 0.817], ["O", 0.1712, 0.9015, 0.595], ["O", 0.2697, 0.7558, 0.3652], ["Si", 0.778, 0.4262, 0.3228], ["O", 0.7982, 0.8315, 0.6769], ["Zn", 0.8054, 0.373, 0.8183], ["O", 0.3289, 0.8611, 0.7075], ["O", 0.4099, 0.9682, 0.5161], ["O", 0.4692, 0.7967, 0.557], ["Si", 0.7919, 0.9627, 0.6935], ["Zn", 0.8213, 0.226, 0.5644], ["Si", 0.6853, 0.6604, 0.5825], ["Si", 0.9492, 0.3232, 0.4611], ["Zn", 0.3206, 0.6393, 0.5026], ["O", 0.7407, 0.6135, 0.6287], ["Si", 0.9584, 0.6825, 0.2713], ["Si", 0.47, 0.3152, 0.2953], ["O", 0.6743, 0.5677, 0.5361], ["O", 0.2168, 0.6019, 0.7197], ["O", 0.0277, 0.2601, 0.5724], ["Si", 0.5898, 0.1595, 0.8535], ["O", 0.1401, 0.2185, 0.2225], ["O", 0.4611, 0.4376, 0.8691], ["O", 0.4793, 0.8272, 0.4227], ["O", 0.6292, 0.5193, 0.7949], ["Zn", 0.2253, 0.6499, 0.7866], ["O", 0.9888, 0.7725, 0.8817], ["O", 0.164, 0.3264, 0.6765], ["O", 0.7027, 0.1796, 0.8115], ["Zn", 0.555, 0.6208, 0.9004], ["O", 0.3907, 0.1507, 0.3102], ["H", 0.981, 0.2806, 0.2443], ["H", 0.2563, 0.0443, 0.2626], ["H", 0.6227, 0.2774, 0.2272], ["H", 0.0841, 0.8097, 0.2115], ["H", 0.7632, 0.2608, 0.9057], ["H", 0.3807, 0.6992, 0.8871], ["H", 0.0164, 0.7964, 0.9152], ["H", 0.137, 0.2655, 0.9138]]}, "definitions": "The barrier for holes is the channel's valence edge less the insulator's, and that for electrons is the insulator's conduction edge less the channel's. By our own rule, the glass's valence edge passes over one filled level for every 20 anions, which in oxides usually puts it 0.2 to 0.7 eV under the highest, and with nitrogen can put it further. Its conduction edge passes over up to as many empty levels that are spread over fewer than ten atoms.", "notes_on_the_results": {"caveats": ["The barriers rest on the dipoles of the film's faces, which the potential and the assumed amount of hydrogen set, and the standard errors leave that out. The potential feels no long-range field, and nothing keeps a film unpolarised. So a stack's barriers are for the film's middle, between faces whose own can differ by up to 1 eV in the stacks that count. An insulator that is grown on a sheet may meet it quite differently, and its screening of the sheet's gap isn't included."]}, "run_times": ["r²SCAN and HSE06 on the channel in our DFT code, 2 runs (3 to 12 atoms): 24 to 45 s each on 16 vCPUs (AMD EPYC, Intel Xeon).", "melt, quench and vibrations of the glass with PET-MAD, 6 runs (122 atoms): 2,697 to 2,878 s each on 4 vCPUs (AMD EPYC).", "r²SCAN relaxation of the glass in our DFT code, 6 runs (122 atoms): 126 to 571 s each on 16 vCPUs (AMD EPYC).", "levels of the glass in our DFT code, once with HSE06 and twice with dielectric-dependent PBE0, 6 runs (122 atoms): 327 to 567 s each on 16 vCPUs (AMD EPYC, Intel Xeon).", "melt and quench of the film with PET-MAD, 16 runs (155 atoms): 1,751 to 3,048 s each on 4 vCPUs (AMD EPYC).", "relaxation of the sheet on the film with PET-MAD and D3, 16 runs (191 atoms): 225 to 1,065 s each on 4 vCPUs (AMD EPYC).", "r²SCAN+rVV10 relaxation of the stack in our DFT code, 16 runs (191 atoms): 89 to 260 s each on 16 vCPUs (AMD EPYC, Intel Xeon)."]}